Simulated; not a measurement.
{"material": "amorphous SiO₂/largely crystalline HfO₂ with an oxide layer of 75% Zr and 25% Lu", "family": "dipole layers between amorphous silica and largely crystalline hafnia", "design": {"dopant": "Zr", "codopant": "Lu", "share": 25}, "added_cations_1e14_per_cm2": {"Lu": 1.81, "Zr": 5.44}, "method": "Learned potentials made this structure. NEP89 quenched the two films, and PET-MAD relaxed them, and then, with every mass set to 25 u, melted the middle of the stack at 5000 K, held it at 3200 K for 4.5 ps, cooled it to 1400 K in 9 ps and then to 100 K, and relaxed it. r²SCAN at 500 eV (PAW, Γ point, dipole correction) then relaxed it for up to 12 steps, towards 0.12 eV/Å. Atoms tagged 0 stayed where the potentials put them, and those tagged 2 moved as one body. The undoped stacks' and crystalline oxides' values were calculated beforehand in the DFT code, with the same PAW files. A threshold shift is the vacuum step of a blank, which is the same stack with a layer of HfO₂, less this stack's.", "check_against_measurements": "This method missed its check: for six elements, differences between mean shifts were 0.32 V off, where 0.25 was allowed and predicting no change gives 0.44. That supports a large change's direction, and not its size. The other quantities are unchecked. No measured shift was compared for Lu. No measured shift was compared for Zr.", "limits": "There is no silicon channel, gate metal or fixed charge, and the layer was put at the interface by hand. The potentials have no explicit long-range electrostatics. PET-MAD's energies favour large dipoles more than r²SCAN's do, so it probably exaggerates differences between layers. The slab's free faces can set its gap. The melt's height is fixed by an assumed volume for each oxide, which the added thickness mostly repeats.", "note": "This is one small glass. Its step scatters from glass to glass by 0.6 to 1.2 V, depending on the layer, so only the mean of many is a prediction. A state's shares are as the DFT code divides it among the atoms, and another division would give other shares.", "zero_of_the_shifts": "The blank only adds HfO₂ to HfO₂, which should shift nothing, yet its vacuum step lies 0.26 ± 0.05 V from that of the stack with no layer, for an unknown cause. So the zero of these shifts is unsure by about that much, and those from the blank were mostly more negative than the measured ones. This layer's mean shift is negative from the blank and positive from the stack with no layer, so the calculation doesn't show which way it moves a threshold.", "threshold_shift_of_all_cells_V": {"mean": -0.093, "standard_error": 0.061, "cells": 127, "mean_from_the_stack_with_no_layer": 0.165}, "r2SCAN": {"vacuum_step_hafnia_less_silica_eV": -1.753, "slab_gap_eV": 4.159, "highest_filled_state_shares": {"O": 0.93, "Si": 0.0, "Hf": 0.06, "Zr": 0.0, "Lu": 0.0}, "lowest_empty_state_shares": {"O": 0.38, "Si": 0.0, "Hf": 0.39, "Zr": 0.21, "Lu": 0.0}, "threshold_shift_V": 0.05, "largest_force_left_eV_per_angstrom": 0.084, "dopants": {"Lu": {"effective_coordination_number": 5.79, "oxygen_bond_angstrom": 2.236, "share_of_its_oxygens_on_Si": 0.33, "share_of_its_oxygens_on_Hf": 0.67}, "Zr": {"effective_coordination_number": 5.43, "oxygen_bond_angstrom": 2.096, "share_of_its_oxygens_on_Si": 0.42, "share_of_its_oxygens_on_Hf": 0.54}}, "Si_O_Si_bridges": 41, "oxygens_on_one_Si": 14, "O_O_bonds": 0}, "structure_from_the_learned_potentials": {"cell_angstrom": [10.5, 10.5, 29.0], "elements": "O O O O O Si Si Si Si O Si Si O O O O O O O O Si Si O O Si Si O O O O Si O O Si Si O O Si O O Si Si Si Si O Si O O O O O O Si Si O O O Si O O O O O Si O O O O O Si O O Hf O Hf Hf Hf Hf O O O O O O O O O O O Hf O O O O O O O O O O O O O O Hf Hf Hf O O O O O Hf Hf Hf O O O O O Hf Hf Hf Hf Hf Hf O Hf O Hf Hf O O O O O Hf Hf O O Hf O O O Zr O O O Zr O O O O Zr O O Lu O O O Lu Zr Zr O O O Zr", "tags": "01101001111001001110010101100011110000111111101110000111000000000011100122111121112121122122212112121221121221212121121212212222112211112122211211111111111111111111111", "positions_angstrom": [[1.5, 6.109, 8.677], [0.186, 1.986, 11.608], [0.591, 9.922, 11.512], [9.453, 1.032, 5.35], [0.392, 7.692, 13.183], [4.208, 8.184, 6.356], [9.647, 2.476, 6.145], [1.125, 7.619, 14.684], [3.626, 9.262, 12.515], [0.303, 7.608, 10.4], [5.093, 5.851, 10.697], [3.072, 6.487, 8.544], [7.533, 4.379, 8.047], [5.528, 3.698, 16.184], [8.498, 3.562, 5.732], [2.8, 2.696, 7.67], [1.907, 1.214, 9.836], [9.704, 4.002, 12.94], [2.512, 8.239, 11.899], [9.347, 2.106, 7.708], [7.524, 4.675, 6.46], [0.428, 2.921, 12.887], [7.769, 8.031, 7.789], [6.98, 10.464, 13.036], [6.704, 9.218, 7.819], [0.029, 6.719, 9.042], [7.883, 4.331, 10.924], [3.265, 4.152, 5.585], [8.193, 6.123, 6.076], [9.105, 8.671, 5.549], [6.555, 1.343, 12.288], [7.834, 2.302, 12.418], [9.594, 0.59, 9.769], [7.763, 5.112, 9.501], [9.963, 10.041, 5.862], [0.976, 9.902, 5.342], [5.645, 8.907, 6.634], [2.952, 1.328, 8.534], [4.388, 9.826, 11.198], [3.379, 0.26, 16.202], [8.138, 3.885, 12.458], [0.915, 8.339, 11.732], [0.495, 0.777, 10.606], [6.985, 9.859, 14.51], [9.24, 5.812, 9.425], [2.338, 2.895, 6.113], [4.502, 8.413, 13.617], [3.81, 6.58, 9.995], [6.36, 5.914, 9.656], [3.351, 7.867, 7.709], [0.69, 3.065, 5.981], [9.98, 10.101, 7.484], [4.397, 5.188, 6.223], [5.249, 10.461, 10.012], [5.958, 9.222, 9.256], [5.276, 2.009, 13.018], [5.934, 4.643, 6.02], [2.359, 10.478, 5.958], [3.961, 5.355, 7.792], [3.424, 9.337, 5.536], [2.252, 0.192, 7.59], [2.692, 1.472, 5.363], [4.458, 0.77, 8.798], [8.807, 7.499, 6.682], [10.143, 7.243, 7.545], [4.354, 6.725, 5.609], [2.259, 6.561, 15.16], [4.595, 4.372, 11.202], [6.274, 1.006, 10.719], [9.003, 0.622, 8.266], [7.481, 0.161, 7.836], [5.673, 6.618, 12.01], [3.962, 5.149, 23.229], [5.112, 3.398, 23.654], [8.023, 8.807, 19.52], [5.456, 3.459, 18.423], [0.651, 6.997, 17.982], [0.302, 10.387, 18.297], [10.362, 3.408, 23.658], [3.961, 2.246, 17.721], [4.175, 6.944, 19.78], [1.482, 3.644, 19.963], [2.67, 3.406, 23.604], [1.692, 5.137, 17.724], [5.433, 5.149, 21.84], [1.511, 6.843, 19.861], [9.732, 5.643, 18.582], [5.432, 8.651, 21.837], [10.359, 10.407, 23.652], [1.993, 0.666, 14.866], [7.917, 10.405, 23.603], [7.959, 8.655, 21.646], [5.434, 1.652, 21.835], [4.295, 5.196, 17.982], [2.668, 10.402, 23.6], [1.708, 8.747, 17.984], [4.361, 8.48, 17.826], [2.712, 1.658, 21.645], [3.337, 2.528, 14.913], [2.71, 8.656, 21.64], [9.334, 10.355, 19.779], [5.11, 10.401, 23.65], [5.107, 6.899, 23.652], [6.954, 4.967, 17.93], [5.503, 6.912, 18.136], [1.298, 10.408, 22.127], [2.911, 1.693, 19.483], [7.961, 5.154, 21.648], [10.358, 6.904, 23.654], [5.721, 10.283, 15.417], [7.916, 6.908, 23.603], [1.229, 1.807, 18.203], [6.551, 3.402, 22.128], [7.953, 1.507, 19.393], [1.301, 3.408, 22.129], [4.031, 0.084, 19.575], [7.044, 6.879, 19.897], [7.962, 1.657, 21.647], [6.812, 10.321, 19.94], [7.92, 3.405, 23.605], [2.939, 5.214, 19.577], [3.96, 8.65, 23.226], [9.211, 8.654, 23.231], [8.119, 5.003, 19.578], [6.547, 6.901, 22.128], [9.214, 5.154, 23.232], [2.666, 6.906, 23.596], [3.966, 1.651, 23.228], [6.59, 1.874, 17.92], [0.268, 3.607, 18.258], [6.549, 10.403, 22.128], [0.182, 8.656, 21.841], [4.041, 3.452, 19.909], [6.793, 3.393, 20.033], [1.55, 10.408, 19.966], [7.785, 6.151, 15.619], [9.214, 1.657, 23.232], [3.15, 8.841, 19.491], [0.184, 1.66, 21.841], [2.711, 5.151, 21.643], [1.296, 6.905, 22.125], [7.091, 8.225, 14.448], [9.231, 3.235, 19.478], [0.182, 5.155, 21.839], [3.892, 3.479, 12.857], [4.439, 5.031, 13.951], [0.35, 1.964, 14.251], [5.037, 6.718, 15.951], [8.43, 7.937, 16.129], [9.604, 8.426, 18.102], [7.13, 8.191, 17.672], [9.465, 3.494, 16.54], [8.4, 10.024, 15.355], [9.318, 1.468, 15.769], [7.257, 4.674, 13.614], [9.128, 1.09, 17.733], [3.917, 8.702, 15.717], [10.45, 7.387, 15.86], [1.884, 9.033, 14.889], [0.461, 0.238, 16.204], [3.555, 5.011, 15.903], [5.932, 6.513, 13.933], [7.537, 4.124, 15.861], [7.526, 2.199, 15.205], [1.888, 3.577, 12.774], [2.978, 0.101, 13.207], [4.899, 1.643, 15.984]]}, "structure_after_r2SCAN": {"cell_angstrom": [10.5, 10.5, 29.0], "elements": "O O O O O Si Si Si Si O Si Si O O O O O O O O Si Si O O Si Si O O O O Si O O Si Si O O Si O O Si Si Si Si O Si O O O O O O Si Si O O O Si O O O O O Si O O O O O Si O O Hf O Hf Hf Hf Hf O O O O O O O O O O O Hf O O O O O O O O O O O O O O Hf Hf Hf O O O O O Hf Hf Hf O O O O O Hf Hf Hf Hf Hf Hf O Hf O Hf Hf O O O O O Hf Hf O O Hf O O O Zr O O O Zr O O O O Zr O O Lu O O O Lu Zr Zr O O O Zr", "tags": "01101001111001001110010101100011110000111111101110000111000000000011100122111121112121122122212112121221121221212121121212212222112211112122211211111111111111111111111", "positions_angstrom": [[1.5, 6.109, 8.677], [0.145, 2.182, 11.438], [0.534, 10.077, 11.528], [9.453, 1.032, 5.35], [0.314, 7.794, 12.994], [4.208, 8.184, 6.356], [9.647, 2.476, 6.145], [1.029, 7.81, 14.479], [3.581, 9.402, 12.381], [0.281, 7.774, 10.27], [5.157, 5.98, 10.576], [3.072, 6.487, 8.544], [7.533, 4.379, 8.047], [5.398, 3.934, 15.922], [8.498, 3.562, 5.732], [2.8, 2.696, 7.67], [1.904, 1.244, 9.821], [9.671, 4.249, 12.723], [2.47, 8.409, 11.728], [9.347, 2.106, 7.708], [7.524, 4.675, 6.46], [0.402, 3.179, 12.665], [7.769, 8.031, 7.789], [6.934, 10.619, 12.834], [6.704, 9.218, 7.819], [0.04, 6.75, 9.024], [7.742, 4.415, 10.822], [3.265, 4.152, 5.585], [8.193, 6.123, 6.076], [9.105, 8.671, 5.549], [6.546, 1.53, 12.145], [7.863, 2.434, 12.34], [9.566, 0.61, 9.765], [7.751, 5.216, 9.427], [9.963, 10.041, 5.862], [0.976, 9.902, 5.342], [5.645, 8.907, 6.634], [2.952, 1.328, 8.534], [4.463, 9.938, 11.159], [3.288, 0.509, 15.943], [8.092, 4.034, 12.337], [0.871, 8.49, 11.602], [0.464, 0.887, 10.563], [6.9, 10.05, 14.314], [9.258, 5.845, 9.436], [2.338, 2.895, 6.113], [4.424, 8.516, 13.473], [3.805, 6.656, 9.975], [6.384, 6.089, 9.494], [3.351, 7.867, 7.709], [0.69, 3.065, 5.981], [9.98, 10.101, 7.484], [4.397, 5.188, 6.223], [5.32, 10.531, 9.967], [5.996, 9.244, 9.27], [5.267, 2.193, 12.887], [5.934, 4.643, 6.02], [2.359, 10.478, 5.958], [3.961, 5.355, 7.792], [3.424, 9.337, 5.536], [2.252, 0.192, 7.59], [2.692, 1.472, 5.363], [4.458, 0.77, 8.798], [8.807, 7.499, 6.682], [10.143, 7.243, 7.545], [4.354, 6.725, 5.609], [2.149, 6.762, 14.968], [4.71, 4.478, 11.044], [6.302, 1.172, 10.579], [9.003, 0.622, 8.266], [7.481, 0.161, 7.836], [5.741, 6.781, 11.853], [3.808, 5.419, 22.908], [4.958, 3.668, 23.333], [7.875, 9.078, 19.212], [5.309, 3.704, 18.145], [0.53, 7.234, 17.694], [0.164, 10.621, 17.981], [10.208, 3.677, 23.337], [3.839, 2.489, 17.432], [4.016, 7.182, 19.497], [1.322, 3.89, 19.658], [2.516, 3.675, 23.284], [1.559, 5.367, 17.432], [5.278, 5.419, 21.519], [1.36, 7.103, 19.57], [9.594, 5.896, 18.277], [5.277, 8.92, 21.516], [10.204, 10.676, 23.332], [1.905, 0.882, 14.624], [7.763, 10.675, 23.282], [7.805, 8.924, 21.325], [5.279, 1.922, 21.514], [4.163, 5.43, 17.724], [2.513, 10.672, 23.279], [1.605, 8.981, 17.669], [4.293, 8.766, 17.602], [2.557, 1.927, 21.324], [3.252, 2.773, 14.653], [2.555, 8.926, 21.32], [9.186, 10.622, 19.463], [4.955, 10.671, 23.329], [4.953, 7.169, 23.331], [6.816, 5.216, 17.646], [5.376, 7.15, 17.873], [1.143, 10.677, 21.806], [2.765, 1.951, 19.162], [7.806, 5.423, 21.327], [10.204, 7.173, 23.333], [5.617, 10.476, 15.186], [7.761, 7.178, 23.282], [1.1, 2.067, 17.864], [6.397, 3.671, 21.807], [7.82, 1.768, 19.073], [1.147, 3.678, 21.808], [3.88, 0.346, 19.314], [6.887, 7.134, 19.603], [7.808, 1.926, 21.326], [6.669, 10.588, 19.619], [7.765, 3.675, 23.284], [2.791, 5.457, 19.279], [3.806, 8.92, 22.905], [9.056, 8.924, 22.91], [7.984, 5.261, 19.269], [6.393, 7.171, 21.808], [9.059, 5.423, 22.911], [2.512, 7.176, 23.275], [3.811, 1.921, 22.908], [6.461, 2.132, 17.614], [0.126, 3.852, 17.943], [6.394, 10.672, 21.807], [0.028, 8.926, 21.52], [3.89, 3.702, 19.63], [6.652, 3.657, 19.729], [1.398, 10.673, 19.64], [7.641, 6.368, 15.374], [9.06, 1.926, 22.911], [3.016, 9.097, 19.198], [0.029, 1.93, 21.52], [2.557, 5.421, 21.322], [1.142, 7.175, 21.804], [7.01, 8.429, 14.232], [9.08, 3.496, 19.153], [0.027, 5.425, 21.518], [3.861, 3.671, 12.656], [4.34, 5.261, 13.719], [0.324, 2.25, 14.038], [4.909, 6.938, 15.756], [8.331, 8.141, 15.886], [9.491, 8.671, 17.834], [7.007, 8.427, 17.39], [9.364, 3.727, 16.217], [8.304, 10.227, 15.154], [9.216, 1.695, 15.466], [7.19, 4.794, 13.477], [9.01, 1.361, 17.426], [3.798, 8.936, 15.52], [10.337, 7.589, 15.62], [1.767, 9.235, 14.651], [0.335, 0.445, 15.91], [3.42, 5.182, 15.656], [5.843, 6.726, 13.784], [7.413, 4.33, 15.619], [7.368, 2.365, 15.026], [1.855, 3.838, 12.5], [2.961, 0.267, 13.037], [4.843, 1.871, 15.702]]}, "run_times": ["melt and quench of 2 cells with the learned potential PET-MAD, 64 runs (167 atoms): 2,313 to 8,141 s each on 4 vCPUs (AMD EPYC, Intel Xeon).", "r²SCAN relaxation, 128 runs (167 atoms): 123 to 738 s each on 16 vCPUs (AMD EPYC, Intel Xeon).", "HSE06 single point, 4 runs (167 atoms): 659 to 696 s each on 16 vCPUs (AMD EPYC)."]}